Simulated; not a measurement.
{"step": "CH2C(O)CC(CH)O* → CH2C(O)CCO* + CH*", "covered_by": "O*, 4 in the cell, or 3.7 a nm²", "face": "Ir(211)", "about": "Part of a network of reactions for the thermal atomic layer deposition of Ir on itself. The slab was cut from the crystal at rev-vdW-DF2's lattice (a = 3.859 Å), and is 8.5 Å thick, with its lowest 50% of atoms held. It has (111) terraces three atoms wide, between (100) steps. In rev-vdW-DF2's tests of this slab with Cl, CO and an adatom, a finer k-mesh than the energies' moved an energy of adsorption by up to 0.008 eV (0.4%), a wider cell (where the site was the same) by 0.009 eV (0.5%), and more held layers by 0.02 eV (1.2%), where the percentages are of those energies' mean size.", "method": "Plane-wave PAW DFT in our DFT code. rev-vdW-DF2 made the structures and vibrations, from starts that learned potentials proposed, and r²SCAN+rVV10, optB88-vdW and RPBE are single points on those structures. optB88-vdW is close kin to rev-vdW-DF2, so their agreement shows little. RPBE has no dispersion, so it binds large fragments too weakly, to the slab and to each other. A star marks what is adsorbed. Energies are electronic, with no zero-point energy unless they say so. PET-MAD ran with D3 dispersion. The slab is Ir72, with its lowest 36 atoms held, in a cell of 1.09 nm² by 25 Å, with a dipole correction. Its k-mesh is 2×2 shifted for structures and 3×3 shifted for energies, which are extrapolated from a Gaussian smearing of 0.2 eV. Each energy had a search for lower electronic states. rev-vdW-DF2's also tested for a magnet, and the other methods have spin only where it found one. In a bond or a structure the slab's atoms are marked (s) and the layer's (l), and z is from the slab's highest atom under the layer alone. Atoms count as bonded within 1.22 times the sum of their covalent radii plus 0.1 Å, and hollows of different stacking aren't told apart. Wavenumbers are with the slab held still, so by the reduced mass the stretch of a bond to one of its atoms is too low, by up to about half where that atom is much the lighter. The layer is held still too, so the stretch of a heavy atom's bond to one of its light atoms can be several times too low. The layer's copies are spectators, and whatever the equation names is added to them. Every structure has that same count, which stay whole on the slab but are arranged anew, and its energy is taken against the layer alone, as its own search arranged it, which needn't be the lowest way. What is added can squeeze the spectators into the rest of a small cell, which can cost more than on a wide face at this coverage. Only a metal atom that is added, bare or in a complex, may bond to spectators, and not if one of its ligands is their like. Any other bond to one counts as another species, and so as another step. Whether such a layer would form, or last at a process's temperature, isn't tested here. Each reactant and product is at its lowest found, in a cell of its own with the whole layer.", "the_layer_alone_in_rev-vdW-DF2": {"copies_by_their_bonds": {"O to 2 Ir": 4}}, "search": "The learned potential PET-MAD began 18 scans and 40 guesses with the bonds half made, tried tops in 112 further arrangements of the spectators, and refined the lowest. DFT tried 3 of its lowest paths, and a lower one may exist. Moves between sites, of the spectators too, are taken to be faster than the step.", "known_errors": ["Against 15 barriers of small molecules on Ru, Rh, Ir and NiAl, derived from measurements (three are those of functionals that match molecular beams, one of them RPBE), the mean absolute error was 0.41 eV (46% of the mean size) in rev-vdW-DF2, 0.50 (55%) in r²SCAN+rVV10, 0.35 (39%) in optB88-vdW and 0.16 (18%) in RPBE. On average rev-vdW-DF2 put the 7 from the gas 0.56 eV (77%) too low, the 5 splittings on the surface 0.29 eV (31%) too low and the 3 recombinations 0.28 eV (22%) too high. In rev-vdW-DF2, 29 differences between them of over 0.2 eV (0.87 on average) were 58% off, and 86% had the right sign. So rev-vdW-DF2 missed our pass mark (0.2 eV and 25%, with differences under 50% off and 85% right in sign). RPBE met it. Trends between faces are barely tested. No measured case had a halogen, a precursor or a large ligand, or was on Mo or a silicide.", "That check is of clean faces. Among spectators only two values were checked, water's binding among O on Ru and CO's barrier to burning among O on Rh (with 0.44 of a layer, against the measured 0.5), and the mean absolute error was 0.18 eV (20% of the mean size) in rev-vdW-DF2, 0.33 (37%) in r²SCAN+rVV10, 0.18 (21%) in optB88-vdW and 0.27 (30%) in RPBE. These are too few for a pass.", "A lower arrangement may exist. A fragment that is no step's reactant has seldom had such a start.", "Of 161 random states and tops on covered faces, a search twice as long from another seed found one lower by over 0.1 eV for 29 (18%), by 1.12 eV at most, and only a higher one for 25. It found one for 1 of the 2 that had none.", "In 14 random cases with no spin in the narrower cells, VASP's r²SCAN+rVV10 gave the saddles' heights over their two ends within 0.008 eV of this program's on average (1.0% of their mean size), and 0.04 eV at worst."], "outcome": "The top is a saddle that was converged on DFT's forces, with a negative curvature along its mode. DFT relaxations from its two sides gave the structures before and after it. Those could stop at 0.05 eV/Å, so either may be a shelf and no true minimum.", "top_above_the_reactants_eV": {"covered": {"rev-vdW-DF2": 1.43, "r²SCAN+rVV10": 1.6, "optB88-vdW": 1.37, "RPBE": 1.16, "range": "0.44 eV, 32% of their mean size (0.23 eV without RPBE)"}, "clean": {"rev-vdW-DF2": 1.33, "r²SCAN+rVV10": 1.38, "optB88-vdW": 1.35, "RPBE": 1.31}}, "top_above_the_products_eV": {"covered": {"rev-vdW-DF2": 1.45, "r²SCAN+rVV10": 1.45, "optB88-vdW": 1.41, "RPBE": 1.65, "range": "0.24 eV, 16% of their mean size (0.04 eV without RPBE)"}, "clean": {"rev-vdW-DF2": 1.42, "r²SCAN+rVV10": 1.45, "optB88-vdW": 1.4, "RPBE": 1.57}}, "reaction_energy_eV": {"covered": {"rev-vdW-DF2": -0.02, "r²SCAN+rVV10": 0.14, "optB88-vdW": -0.04, "RPBE": -0.48, "range": "0.62 eV, 365% of their mean size (0.18 eV without RPBE)", "signs": "differ"}, "clean": {"rev-vdW-DF2": -0.09, "r²SCAN+rVV10": -0.07, "optB88-vdW": -0.05, "RPBE": -0.26}}, "rise_of_the_top_from_the_clean_face_eV": {"rev-vdW-DF2": 1.31, "r²SCAN+rVV10": 1.39, "optB88-vdW": 1.29, "RPBE": 1.54, "range": "0.25 eV, 18% of their mean size (0.10 eV without RPBE)", "signs": "agree"}, "rates": {"about": "By transition-state theory, at kT/h over the highest in free energy of the top and the two sides, with no tunnelling, diffusion or count of equivalent paths. Where two fragments meet, a constant is per site, and is to be multiplied by both coverages. The adsorbate's atoms vibrate harmonically on a rigid slab, with imaginary modes and those under 50 cm⁻¹ raised to that, which understates the entropy of what is loosely bound. They leave out the layer's own vibrations and the entropy of its arrangements.", "°C": [200, 300, 400], "forward": {"rev-vdW-DF2_zero_point_change_to_the_top_eV": -0.09, "rev-vdW-DF2_prefactor_over_the_top_at_300_°C_per_s": "1.3e+14", "log10_rate_constant_per_s": {"rev-vdW-DF2": [-0.3, 2.3, 4.2], "r²SCAN+rVV10": [-2.1, 0.9, 2.9], "optB88-vdW": [0.3, 2.9, 4.6], "RPBE": [2.5, 4.7, 6.2], "range": [4.6, 3.8, 3.3], "range_without_RPBE": [2.4, 2.0, 1.7]}}, "backward": {"rev-vdW-DF2_zero_point_change_to_the_top_eV": -0.02, "rev-vdW-DF2_prefactor_over_the_top_at_300_°C_per_s": "2.5e+13", "log10_rate_constant_per_s": {"rev-vdW-DF2": [-1.9, 0.8, 2.7], "r²SCAN+rVV10": [-2.0, 0.7, 2.7], "optB88-vdW": [-1.5, 1.1, 3.0], "RPBE": [-4.0, -0.9, 1.2], "range": [2.5, 2.0, 1.8], "range_without_RPBE": [0.5, 0.4, 0.3]}}}, "in_rev-vdW-DF2": {"apart": {"CH2C(O)CC(CH)O*": "C to 2 Ir (×2); O to 1 Ir (×2); C to 1 Ir", "CH2C(O)CCO*": "C to 1 Ir (×3); O to 1 Ir; C to 2 Ir", "CH*": "C to 3 Ir"}, "along_the_path": {"before": {"eV_against_the_top_on_the_structures_mesh": -1.32, "parting_C1–C3_Å": 1.51, "bonded": "C to 2 Ir (×2); C to 1 Ir; O to 1 Ir"}, "top": {"eV_against_the_top_on_the_structures_mesh": 0.0, "parting_C1–C3_Å": 2.31, "bonded": "C to 2 Ir (×2); C to 1 Ir; O to 1 Ir"}, "after": {"eV_against_the_top_on_the_structures_mesh": -0.7, "parting_C1–C3_Å": 3.37, "bonded": "C to 4 Ir; C to 2 Ir; C to 1 Ir; O to 1 Ir"}}, "at_the_top": {"bonds_to_the_slab_Å": {"C1–Ir(s)": [1.91, 1.95], "C5–Ir(s)": [2.06, 2.1], "C7–Ir(s)": [2.2], "O10–Ir(s)": [2.19]}, "own_bonds_Å": {"C3–O4": 1.17, "C3–C5": 1.41, "C5–C6": 1.51, "C6–C7": 1.45, "C6–O10": 1.27}, "bader_charge_e": -0.66, "bader_charges_e": {"C1": -0.35, "C3": 0.97, "O4": -1.03, "C5": -0.15, "C6": 0.82, "C7": -0.11, "O10": -1.06}, "work_function_eV": {"the_layer_alone": 6.24, "with_it": 5.78}, "wavenumbers_cm-1": "351i 48 120 168 216 245 263 291 371 386 409 534 560 598 639 704 755 782 863 872 986 1013 1028 1177 1387 1433 1893 2992 3029 3075", "to_the_nearest_spectators_Å": ["O10–O(l) 3.00", "C7–O(l) 3.11", "H8–O(l) 3.42"], "structure_Å": "C1 0.00 0.00 0.43; H2 0.71 0.10 1.26; C3 -1.48 1.38 1.53; O4 -1.08 1.31 2.63; C5 -2.39 1.98 0.62; C6 -3.03 3.24 1.15; C7 -2.18 4.40 1.35; H8 -1.19 4.17 1.78; H9 -2.68 5.23 1.85; O10 -4.28 3.30 1.32; Ir(s) 0.08 0.59 -1.43; Ir(s) -1.39 -1.22 -0.01; Ir(s) -2.04 2.28 -1.43; Ir(s) -3.58 0.47 -0.11; Ir(s) -1.77 4.85 -0.76; Ir(s) -5.67 2.29 -0.03; O(l) -5.32 0.51 0.96; O(l) -0.25 6.84 1.37; O(l) 2.08 5.01 1.28"}}, "run_times": ["a search for a fragment's layers with the learned potential PET-MAD (94 atoms): 4,144 s on 16 vCPUs (AMD EPYC).", "anneals by molecular dynamics, and relaxations with a learned potential, and not DFT (76 atoms): 67 s on one shared H100.", "relaxations with a learned potential, and not DFT (76 atoms): 1 s on one shared H100.", "rev-vdW-DF2 relaxation of a slab in our DFT code, 4 runs (76 atoms): 75 to 136 s each on 16 vCPUs (AMD EPYC).", "rev-vdW-DF2 single point on a slab in our DFT code, with a search for lower electronic states, 3 runs (76 to 86 atoms): 44 to 402 s each on 16 vCPUs (AMD EPYC, Intel Xeon).", "a search for a fragment's poses with the learned potential PET-MAD (82 atoms): 1,218 s on 16 vCPUs (Intel Xeon).", "a search for a step's saddles with the learned potential PET-MAD, 2 runs (82 to 86 atoms): 636 to 1,337 s each on 16 vCPUs (AMD EPYC).", "a search for a fragment's poses among spectators with the learned potential PET-MAD (86 atoms): 391 s on 16 vCPUs (AMD EPYC).", "rev-vdW-DF2 search for a saddle and its ends in our DFT code, with the learned potential PET-MAD choosing the steps (86 atoms): 1,286 s on 16 vCPUs (AMD EPYC).", "r²SCAN+rVV10 single point on a slab in our DFT code, with a search for lower electronic states, 2 runs (76 to 86 atoms): 210 to 268 s each on 16 vCPUs (AMD EPYC, Intel Xeon).", "optB88-vdW single point on a slab in our DFT code, with a search for lower electronic states, 2 runs (76 to 86 atoms): 52 to 159 s each on 16 vCPUs (AMD EPYC, Intel Xeon).", "RPBE single point on a slab in our DFT code, with a search for lower electronic states, 2 runs (76 to 86 atoms): 50 to 66 s each on 16 vCPUs (AMD EPYC, Intel Xeon).", "rev-vdW-DF2 force constants of an adsorbate by finite differences in our DFT code, 2 runs (86 atoms): 838 to 870 s each on 16 vCPUs (AMD EPYC, Intel Xeon)."]}